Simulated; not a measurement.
{"formula": "MgSnP14", "space_group": "Pnma", "property": "Mössbauer parameters", "of": {"nucleus": "119Sn"}, "method": {"name": "r²SCAN", "program": "dft", "known_error": "In our tests its isomer shifts missed 27 measured ones by 0.12 mm/s on average, and its splittings were typically a quarter off, and too large for tin(II)."}, "notes": ["The parameters are for atoms at rest. Velocities are for the γ ray of 23.87 keV. The splitting has the sign of eQVzz, for the excited level's tabulated quadrupole moment Q of −132 mb (Stone, IAEA, INDC(NDS)-0833, 2021).", "The isomer shift is against CaSnO₃ or SnO₂, from the density at the nucleus by a straight line that is fitted to the measured shifts of 27 sites. How well it ranks similar crystals hasn't been tested.", "Spin–orbit coupling is left out, which can move the gradients at and beside Sn. In our tests it moved some heavy elements' by next to nothing, and Bi's in Bi₂Se₃ by over half.", "The remaining notes are on the crystal's structure and ground state.", "The gap in r²SCAN is typically 20 to 30% too narrow, by our tests."], "structure": {"cell": {"a": 13.212, "b": 9.82, "c": 11.087}, "sites": [["Mg", "4c", 0.1786, 0.25, 0.0055], ["Sn", "4c", 0.3327, 0.25, 0.3997], ["P", "4c", 0.0285, 0.25, 0.1624], ["P", "4c", 0.0905, 0.25, 0.6072], ["P", "4c", 0.3276, 0.25, 0.1573], ["P", "4c", 0.4512, 0.25, 0.7769], ["P", "8d", 0.0244, 0.5763, 0.1529], ["P", "8d", 0.0602, 0.0819, 0.2882], ["P", "8d", 0.0809, 0.5788, 0.5908], ["P", "8d", 0.1391, 0.0477, 0.8652], ["P", "8d", 0.1799, 0.0762, 0.6759]], "relaxed_in": "r²SCAN", "starting_structure": "a guess, made by putting other elements into another crystal's structure, and relaxing or resizing it with learned potentials"}, "values": {"sites": {"Sn": {"isomer_shift_mm_per_s": 3.24, "quadrupole_splitting_mm_per_s": 1.71, "Vzz_1e21_V_per_m2": -20.6, "asymmetry": 0.09, "Vzz_axis": "at 35° to its shortest bond (to P)"}}}, "ground_state": {"method": "r²SCAN", "program": "dft", "energy_above_hull_meV_per_atom": 0, "magnetic_order": "none"}, "notes_on_the_results": {"notes": ["By Löwdin's projections, Sn's valence shell holds 1.81 s and 1.96 p electrons, of which the p orbital along the axis of Vzz holds 0.81 electrons, and the two across it 0.57 each on average. These counts move charge from anions to cations, so they compare only between sites with like neighbours, and to about 0.03 electron. In our tests such counts followed large changes of a gradient, but not always those of about 10%. In a few test crystals an s electron was worth about +3.6 mm/s of shift, and a p electron −0.4."]}, "run_times": {"this_property": ["r²SCAN single point with electric field gradients (64 atoms, 36 k-points): 28 s on 16 vCPUs (AMD EPYC).", "r²SCAN single point (64 atoms, 36 k-points): 47 s on 16 vCPUs (AMD EPYC).", "Together these used 20 vCPU-minutes."]}}